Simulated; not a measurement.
{"series": "Hf0.5Zr0.5O2 with 2 Mg on cation sites and 2 anion vacancies, in a cell of 32 formula units, as a (001) film", "what_changes": "the strain", "about": "These values are gathered from the members' own records, and the series may have further members that aren't given here. A pair of members is compared in the methods that have both. The methods disagree on it if two put it in opposite orders, each by more than any stated margin, and it's otherwise too close to tell if one is within that margin. Signs are counted likewise. A percentage is null where the mean size is within the margin. Agreement between methods doesn't show that they're right.", "quantities": [{"quantity": "the monoclinic (P2₁/c) phase's energy over that of the polar phase in the film's named orientation, in meV per formula unit", "methods_and_checks": ["DFT, from structures that the learned potential PET-MAD proposed. Each semilocal functional has its own relaxations, and any other method is a single point on those of r²SCAN+rVV10. A film is a bulk cell, strained from its own composition's stress-free polar phase. This phase takes its lowest orientation on that plane in r²SCAN+rVV10, while the polar one that it's set against isn't turned. The other methods mostly keep that orientation, which needn't be their lowest. The nearest checks against measurements follow, for r²SCAN+rVV10. The tetragonal phase's energy over the monoclinic's at 0 K, against the heats of that change in hot HfO2 and ZrO2: 28% too high on 2 values (mark 30%); the change is 98% off. This missed our marks. Whether the dopants with which one lab found a high remanent polarisation (Y, La, Sr, Ba, Nd, Sm and Er) favour polar over monoclinic HfO2, at 6.25%, more than those with a low one (Al, Ga, In, Mg, Co and Ni): 42 of 42 pairs go the right way. This met our marks. The order within either group wasn't tested. Which way HfO2's phases move with more Y, Sr, Ba, Mg or Ce, against experiment: 5 of 6 go the right way. This met our marks. The wrong one is Mg's."], "members": [{"member": "-2%", "r²SCAN": -44.1, "PBEsol": -42.9, "LDA": -29.3, "HSE06": -52.3}, {"member": "0%", "r²SCAN": -46.1, "PBEsol": -47.9, "LDA": -36.7, "HSE06": -55.5}, {"member": "2%", "r²SCAN": -86.7, "PBEsol": -86.2, "LDA": -76.0, "HSE06": -94.7}]}, {"quantity": "the tetragonal (P4₂/nmc) phase's energy over that of the polar phase in the film's named orientation, in meV per formula unit", "methods_and_checks": ["DFT, from structures that the learned potential PET-MAD proposed. Each semilocal functional has its own relaxations, and any other method is a single point on those of r²SCAN+rVV10. A film is a bulk cell, strained from its own composition's stress-free polar phase. This phase takes its lowest orientation on that plane in r²SCAN+rVV10, while the polar one that it's set against isn't turned. The other methods mostly keep that orientation, which needn't be their lowest. The nearest checks against measurements follow, for r²SCAN+rVV10. The tetragonal phase's energy over the monoclinic's at 0 K, against the heats of that change in hot HfO2 and ZrO2: 28% too high on 2 values (mark 30%); the change is 98% off. This missed our marks. Whether the dopants with which one lab found a high remanent polarisation (Y, La, Sr, Ba, Nd, Sm and Er) favour polar over monoclinic HfO2, at 6.25%, more than those with a low one (Al, Ga, In, Mg, Co and Ni): 42 of 42 pairs go the right way. This met our marks. The order within either group wasn't tested. Which way HfO2's phases move with more Y, Sr, Ba, Mg or Ce, against experiment: 5 of 6 go the right way. This met our marks. The wrong one is Mg's."], "members": [{"member": "-2%", "r²SCAN": -3.8, "PBEsol": -9.8, "LDA": -22.7, "HSE06": -9.7}, {"member": "0%", "r²SCAN": 12.4, "PBEsol": 7.6, "LDA": -2.5, "HSE06": 10.2}, {"member": "2%", "note": "Its own record lists a doubt. The cell that is listed as tetragonal is so only on average. It has distorted with the cell's own period, and only 44% of the Hf and Zr that could have eight bonds keep them. An undistorted tetragonal phase would lie higher. In r²SCAN, the tetragonal phase distorted past our own limits for counting it as that phase. In PBEsol, the tetragonal phase distorted past our own limits for counting it as that phase.", "LDA": 11.3, "HSE06": 15.3}]}, {"quantity": "the best-oriented polar phase's energy over that of the polar phase in the film's named orientation, in meV per formula unit", "methods_and_checks": ["DFT, from structures that the learned potential PET-MAD proposed. Each semilocal functional has its own relaxations, and any other method is a single point on those of r²SCAN+rVV10. A film is a bulk cell, strained from its own composition's stress-free polar phase. This phase takes its lowest orientation on that plane in r²SCAN+rVV10, while the polar one that it's set against isn't turned. The other methods mostly keep that orientation, which needn't be their lowest. The nearest checks against measurements follow, for r²SCAN+rVV10. The tetragonal phase's energy over the monoclinic's at 0 K, against the heats of that change in hot HfO2 and ZrO2: 28% too high on 2 values (mark 30%); the change is 98% off. This missed our marks. Whether the dopants with which one lab found a high remanent polarisation (Y, La, Sr, Ba, Nd, Sm and Er) favour polar over monoclinic HfO2, at 6.25%, more than those with a low one (Al, Ga, In, Mg, Co and Ni): 42 of 42 pairs go the right way. This met our marks. The order within either group wasn't tested. Which way HfO2's phases move with more Y, Sr, Ba, Mg or Ce, against experiment: 5 of 6 go the right way. This met our marks. The wrong one is Mg's."], "members": [{"member": "-2%", "r²SCAN+rVV10": -25.5, "r²SCAN": -25.1, "PBEsol": -24.5, "LDA": -24.9, "HSE06": -29.0}, {"member": "0%", "r²SCAN+rVV10": 0.0, "r²SCAN": 0.0, "PBEsol": 0.0, "LDA": 0.0, "HSE06": 0.0}, {"member": "2%", "r²SCAN+rVV10": -14.5, "r²SCAN": -14.4, "PBEsol": -13.6, "LDA": -13.5, "HSE06": -13.5}], "agreement": {"margin": 2.0, "all methods": {"on_each_member's_sign": {"agree": 2, "disagree": 0, "too_close_to_tell": 1}, "on_each_pair's_order": {"agree": 3, "disagree": 0}}, "r²SCAN against r²SCAN+rVV10": {"on_each_member's_sign": {"agree": 2, "disagree": 0, "too_close_to_tell": 1}, "on_each_pair's_order": {"agree": 3, "disagree": 0}, "mean_difference": 0.167, "mean_absolute_difference_as_percent_of_the_mean_size": 1.2, "mean_absolute_difference_in_changes_between_members_as_percent_of_their_mean_size": 1.6}, "PBEsol against r²SCAN+rVV10": {"on_each_member's_sign": {"agree": 2, "disagree": 0, "too_close_to_tell": 1}, "on_each_pair's_order": {"agree": 3, "disagree": 0}, "mean_difference": 0.633, "mean_absolute_difference_as_percent_of_the_mean_size": 4.8, "mean_absolute_difference_in_changes_between_members_as_percent_of_their_mean_size": 3.9}, "LDA against r²SCAN+rVV10": {"on_each_member's_sign": {"agree": 2, "disagree": 0, "too_close_to_tell": 1}, "on_each_pair's_order": {"agree": 3, "disagree": 0}, "mean_difference": 0.533, "mean_absolute_difference_as_percent_of_the_mean_size": 4.0, "mean_absolute_difference_in_changes_between_members_as_percent_of_their_mean_size": 3.9}, "HSE06 against r²SCAN+rVV10": {"on_each_member's_sign": {"agree": 2, "disagree": 0, "too_close_to_tell": 1}, "on_each_pair's_order": {"agree": 3, "disagree": 0}, "mean_difference": -0.833, "mean_absolute_difference_as_percent_of_the_mean_size": 11.2, "mean_absolute_difference_in_changes_between_members_as_percent_of_their_mean_size": 17.6}}}, {"quantity": "the polar phase's gap, in eV", "methods_and_checks": ["DFT, from structures that the learned potential PET-MAD proposed. Each semilocal functional has its own relaxations, and any other method is a single point on those of r²SCAN+rVV10. A film is a bulk cell, strained from its own composition's stress-free polar phase. The gap counts a defect's level. The nearest checks against measurements follow. The HSE06 gap, against a film of Hf0.5Zr0.5O2: 6% too high on 1 value (mark 10%). This met our marks."], "members": [{"member": "-2%", "r²SCAN+rVV10": 4.32, "r²SCAN": 4.34, "PBEsol": 3.82, "LDA": 3.85, "HSE06": 5.45}, {"member": "0%", "r²SCAN+rVV10": 4.26, "r²SCAN": 4.3, "PBEsol": 3.78, "LDA": 3.8, "HSE06": 5.38}, {"member": "2%", "r²SCAN+rVV10": 4.19, "r²SCAN": 4.25, "PBEsol": 3.74, "LDA": 3.72, "HSE06": 5.32}], "agreement": {"margin": 0.03, "all methods": {"on_each_member's_sign": {"agree": 3, "disagree": 0}, "on_each_pair's_order": {"agree": 3, "disagree": 0}}, "r²SCAN against r²SCAN+rVV10": {"on_each_member's_sign": {"agree": 3, "disagree": 0}, "on_each_pair's_order": {"agree": 3, "disagree": 0}, "mean_difference": 0.04, "mean_absolute_difference_as_percent_of_the_mean_size": 0.9, "mean_absolute_difference_in_changes_between_members_as_percent_of_their_mean_size": 30.8}, "PBEsol against r²SCAN+rVV10": {"on_each_member's_sign": {"agree": 3, "disagree": 0}, "on_each_pair's_order": {"agree": 3, "disagree": 0}, "mean_difference": -0.477, "mean_absolute_difference_as_percent_of_the_mean_size": 11.2, "mean_absolute_difference_in_changes_between_members_as_percent_of_their_mean_size": 38.5}, "LDA against r²SCAN+rVV10": {"on_each_member's_sign": {"agree": 3, "disagree": 0}, "on_each_pair's_order": {"agree": 3, "disagree": 0}, "mean_difference": -0.467, "mean_absolute_difference_as_percent_of_the_mean_size": 11.0, "mean_absolute_difference_in_changes_between_members_as_percent_of_their_mean_size": 7.7}, "HSE06 against r²SCAN+rVV10": {"on_each_member's_sign": {"agree": 3, "disagree": 0}, "on_each_pair's_order": {"agree": 3, "disagree": 0}, "mean_difference": 1.13, "mean_absolute_difference_as_percent_of_the_mean_size": 26.5, "mean_absolute_difference_in_changes_between_members_as_percent_of_their_mean_size": 7.7}}}, {"quantity": "the barrier to uniform reversal by the tetragonal structure, in meV per formula unit", "methods_and_checks": ["DFT, from structures that the learned potential PET-MAD proposed. Each semilocal functional has its own relaxations, and any other method is a single point on those of r²SCAN+rVV10. A film is a bulk cell, strained from its own composition's stress-free polar phase. A barrier is its top over the starting state, so it leaves out the larger climb from any lower structure on the way. Barriers have no measured values. The nearest checks against measurements follow, for r²SCAN+rVV10. The steepest slope of a uniform reversal's energy against its polarisation, on the route where it's least, against the coercive fields along c of (111) HfO2 films with Ce, Y or Zr: 7.7 times as large on 5 values (mark 50%). This missed our marks. Films switch by nuclei and moving walls."], "members": [{"member": "-2%", "r²SCAN+rVV10": 31.4, "r²SCAN": 31.9, "PBEsol": 27.8, "LDA": 23.2, "HSE06": 27.7}, {"member": "0%", "r²SCAN+rVV10": 37.5, "r²SCAN": 38.1, "PBEsol": 35.6, "LDA": 32.1, "HSE06": 36.3}, {"member": "2%", "note": "Its own record lists a doubt. In r²SCAN, the reversed state of the route by the tetragonal structure distorted past our own limits for counting it as that phase, or changed its variant. In PBEsol the band by the tetragonal structure doubles back, so its top (38.2 meV per formula unit) isn't counted as this route's barrier.", "r²SCAN+rVV10": 32.1, "LDA": 31.4, "HSE06": 30.2}], "agreement": {"margin": 2.0, "all methods": {"on_each_member's_sign": {"agree": 3, "disagree": 0}, "on_each_pair's_order": {"agree": 1, "disagree": 0, "too_close_to_tell": 2}}, "LDA against r²SCAN+rVV10": {"on_each_member's_sign": {"agree": 3, "disagree": 0}, "on_each_pair's_order": {"agree": 1, "disagree": 0, "too_close_to_tell": 2}, "mean_difference": -4.77, "mean_absolute_difference_as_percent_of_the_mean_size": 14.2, "mean_absolute_difference_in_changes_between_members_as_percent_of_their_mean_size": 123.0}, "HSE06 against r²SCAN+rVV10": {"on_each_member's_sign": {"agree": 3, "disagree": 0}, "on_each_pair's_order": {"agree": 2, "disagree": 0, "too_close_to_tell": 1}, "mean_difference": -2.27, "mean_absolute_difference_as_percent_of_the_mean_size": 6.7, "mean_absolute_difference_in_changes_between_members_as_percent_of_their_mean_size": 41.0}, "r²SCAN against r²SCAN+rVV10": {"on_each_member's_sign": {"agree": 2, "disagree": 0}, "on_each_pair's_order": {"agree": 1, "disagree": 0}, "mean_difference": 0.55, "mean_absolute_difference_as_percent_of_the_mean_size": 1.6, "mean_absolute_difference_in_changes_between_members_as_percent_of_their_mean_size": 1.6}, "PBEsol against r²SCAN+rVV10": {"on_each_member's_sign": {"agree": 2, "disagree": 0}, "on_each_pair's_order": {"agree": 1, "disagree": 0}, "mean_difference": -2.75, "mean_absolute_difference_as_percent_of_the_mean_size": 8.0, "mean_absolute_difference_in_changes_between_members_as_percent_of_their_mean_size": 27.9}}}, {"quantity": "the barrier to uniform reversal across the cation planes, in meV per formula unit", "methods_and_checks": ["DFT, from structures that the learned potential PET-MAD proposed. Each semilocal functional has its own relaxations, and any other method is a single point on those of r²SCAN+rVV10. A film is a bulk cell, strained from its own composition's stress-free polar phase. A barrier is its top over the starting state, so it leaves out the larger climb from any lower structure on the way. Barriers have no measured values. The nearest checks against measurements follow, for r²SCAN+rVV10. The steepest slope of a uniform reversal's energy against its polarisation, on the route where it's least, against the coercive fields along c of (111) HfO2 films with Ce, Y or Zr: 7.7 times as large on 5 values (mark 50%). This missed our marks. Films switch by nuclei and moving walls."], "members": [{"member": "-2%", "r²SCAN+rVV10": 143.9, "r²SCAN": 149.3, "PBEsol": 138.8, "LDA": 140.4, "HSE06": 158.7}, {"member": "0%", "r²SCAN+rVV10": 161.3, "r²SCAN": 169.7, "PBEsol": 158.7, "LDA": 159.6, "HSE06": 183.4}, {"member": "2%", "r²SCAN+rVV10": 158.4, "r²SCAN": 170.1, "PBEsol": 153.4, "LDA": 148.0, "HSE06": 182.9}], "agreement": {"margin": 2.0, "all methods": {"on_each_member's_sign": {"agree": 3, "disagree": 0}, "on_each_pair's_order": {"agree": 2, "disagree": 0, "too_close_to_tell": 1}}, "r²SCAN against r²SCAN+rVV10": {"on_each_member's_sign": {"agree": 3, "disagree": 0}, "on_each_pair's_order": {"agree": 2, "disagree": 0, "too_close_to_tell": 1}, "mean_difference": 8.5, "mean_absolute_difference_as_percent_of_the_mean_size": 5.5, "mean_absolute_difference_in_changes_between_members_as_percent_of_their_mean_size": 36.2}, "PBEsol against r²SCAN+rVV10": {"on_each_member's_sign": {"agree": 3, "disagree": 0}, "on_each_pair's_order": {"agree": 3, "disagree": 0}, "mean_difference": -4.23, "mean_absolute_difference_as_percent_of_the_mean_size": 2.7, "mean_absolute_difference_in_changes_between_members_as_percent_of_their_mean_size": 14.4}, "LDA against r²SCAN+rVV10": {"on_each_member's_sign": {"agree": 3, "disagree": 0}, "on_each_pair's_order": {"agree": 3, "disagree": 0}, "mean_difference": -5.2, "mean_absolute_difference_as_percent_of_the_mean_size": 3.4, "mean_absolute_difference_in_changes_between_members_as_percent_of_their_mean_size": 50.0}, "HSE06 against r²SCAN+rVV10": {"on_each_member's_sign": {"agree": 3, "disagree": 0}, "on_each_pair's_order": {"agree": 2, "disagree": 0, "too_close_to_tell": 1}, "mean_difference": 20.5, "mean_absolute_difference_as_percent_of_the_mean_size": 13.2, "mean_absolute_difference_in_changes_between_members_as_percent_of_their_mean_size": 55.7}}}, {"quantity": "the barrier on the lowest free path found, in meV per formula unit", "methods_and_checks": ["DFT, from structures that the learned potential PET-MAD proposed. Each semilocal functional has its own relaxations, and any other method is a single point on those of r²SCAN+rVV10. A film is a bulk cell, strained from its own composition's stress-free polar phase. A barrier is its top over the starting state, so it leaves out the larger climb from any lower structure on the way. On a free path the rows of atoms needn't reverse in step, so its barrier depends on the cell's size. The main method is r²SCAN+rVV10. The other methods have only the saddle that is highest in the main one. Barriers have no measured values. The nearest checks against measurements follow, for r²SCAN+rVV10. The steepest slope of a uniform reversal's energy against its polarisation, on the route where it's least, against the coercive fields along c of (111) HfO2 films with Ce, Y or Zr: 7.7 times as large on 5 values (mark 50%). This missed our marks. Films switch by nuclei and moving walls."], "members": [{"member": "-2%", "note": "Not every route had a reversed state to search towards.", "r²SCAN+rVV10": 27.9, "r²SCAN": 28.8, "PBEsol": 24.4, "LDA": 21.0, "HSE06": 24.5}, {"member": "0%", "r²SCAN+rVV10": 28.3, "r²SCAN": 28.8, "PBEsol": 27.3, "LDA": 22.4, "HSE06": 29.3}, {"member": "2%", "r²SCAN+rVV10": 21.7, "r²SCAN": 17.8, "PBEsol": 19.8, "LDA": 22.2, "HSE06": 17.5}], "agreement": {"margin": 2.0, "all methods": {"on_each_member's_sign": {"agree": 3, "disagree": 0}, "on_each_pair's_order": {"agree": 0, "disagree": 0, "too_close_to_tell": 3}}, "r²SCAN against r²SCAN+rVV10": {"on_each_member's_sign": {"agree": 3, "disagree": 0}, "on_each_pair's_order": {"agree": 2, "disagree": 0, "too_close_to_tell": 1}, "mean_difference": -0.833, "mean_absolute_difference_as_percent_of_the_mean_size": 6.8}, "PBEsol against r²SCAN+rVV10": {"on_each_member's_sign": {"agree": 3, "disagree": 0}, "on_each_pair's_order": {"agree": 2, "disagree": 0, "too_close_to_tell": 1}, "mean_difference": -2.13, "mean_absolute_difference_as_percent_of_the_mean_size": 8.2, "mean_absolute_difference_in_changes_between_members_as_percent_of_their_mean_size": 37.9}, "LDA against r²SCAN+rVV10": {"on_each_member's_sign": {"agree": 3, "disagree": 0}, "on_each_pair's_order": {"agree": 0, "disagree": 0, "too_close_to_tell": 3}, "mean_difference": -4.1, "mean_absolute_difference_as_percent_of_the_mean_size": 17.1, "mean_absolute_difference_in_changes_between_members_as_percent_of_their_mean_size": 112.1}, "HSE06 against r²SCAN+rVV10": {"on_each_member's_sign": {"agree": 3, "disagree": 0}, "on_each_pair's_order": {"agree": 2, "disagree": 0, "too_close_to_tell": 1}, "mean_difference": -2.2, "mean_absolute_difference_as_percent_of_the_mean_size": 11.0, "mean_absolute_difference_in_changes_between_members_as_percent_of_their_mean_size": 78.8}}}, {"quantity": "the polarisation that reverses by the tetragonal structure, in μC/cm²", "methods_and_checks": ["DFT, from structures that the learned potential PET-MAD proposed. Each semilocal functional has its own relaxations, and any other method is a single point on those of r²SCAN+rVV10. A film is a bulk cell, strained from its own composition's stress-free polar phase. The nearest checks against measurements follow, for r²SCAN+rVV10. The polarisation by the tetragonal route, against spontaneous ones inferred from Y-doped HfO2 films: 12% off on 3 values (mark 20%). This met our marks. That polarisation, against √3 times the remanent one of (111) HfO2 films with Ce, Y or Zr: 2.1 times as large on 5 values (mark 20%); the changes are 46% off; 2 of 2 go the right way. This missed our marks. A remanent value counts only the part of a film that is polar and switches."], "members": [{"member": "-2%", "r²SCAN+rVV10": 49.3, "r²SCAN": 48.9, "PBEsol": 50.0, "LDA": 48.8}, {"member": "0%", "r²SCAN+rVV10": 45.6, "r²SCAN": 44.4, "PBEsol": 46.3, "LDA": 47.5}, {"member": "2%", "note": "Its own record lists a doubt. In r²SCAN, the reversed state of the route by the tetragonal structure distorted past our own limits for counting it as that phase, or changed its variant.", "r²SCAN+rVV10": 39.9, "PBEsol": 40.9, "LDA": 43.7}], "agreement": {"margin": 0.3, "all methods": {"on_each_member's_sign": {"agree": 3, "disagree": 0}, "on_each_pair's_order": {"agree": 3, "disagree": 0}}, "PBEsol against r²SCAN+rVV10": {"on_each_member's_sign": {"agree": 3, "disagree": 0}, "on_each_pair's_order": {"agree": 3, "disagree": 0}, "mean_difference": 0.8, "mean_absolute_difference_as_percent_of_the_mean_size": 1.8, "mean_absolute_difference_in_changes_between_members_as_percent_of_their_mean_size": 3.2}, "LDA against r²SCAN+rVV10": {"on_each_member's_sign": {"agree": 3, "disagree": 0}, "on_each_pair's_order": {"agree": 3, "disagree": 0}, "mean_difference": 1.73, "mean_absolute_difference_as_percent_of_the_mean_size": 4.6, "mean_absolute_difference_in_changes_between_members_as_percent_of_their_mean_size": 45.7}, "r²SCAN against r²SCAN+rVV10": {"on_each_member's_sign": {"agree": 2, "disagree": 0}, "on_each_pair's_order": {"agree": 1, "disagree": 0}, "mean_difference": -0.8, "mean_absolute_difference_as_percent_of_the_mean_size": 1.7, "mean_absolute_difference_in_changes_between_members_as_percent_of_their_mean_size": 21.6}}}, {"quantity": "the polarisation that reverses across the cation planes, in μC/cm²", "methods_and_checks": ["DFT, from structures that the learned potential PET-MAD proposed. Each semilocal functional has its own relaxations, and any other method is a single point on those of r²SCAN+rVV10. A film is a bulk cell, strained from its own composition's stress-free polar phase. The nearest checks against measurements follow, for r²SCAN+rVV10. The polarisation by the tetragonal route, against spontaneous ones inferred from Y-doped HfO2 films: 12% off on 3 values (mark 20%). This met our marks. That polarisation, against √3 times the remanent one of (111) HfO2 films with Ce, Y or Zr: 2.1 times as large on 5 values (mark 20%); the changes are 46% off; 2 of 2 go the right way. This missed our marks. A remanent value counts only the part of a film that is polar and switches."], "members": [{"member": "-2%", "r²SCAN+rVV10": 69.9, "r²SCAN": 70.0, "PBEsol": 69.6, "LDA": 71.4}, {"member": "0%", "r²SCAN+rVV10": 69.4, "r²SCAN": 70.0, "PBEsol": 68.9, "LDA": 69.5}, {"member": "2%", "r²SCAN+rVV10": 70.4, "r²SCAN": 71.9, "PBEsol": 69.8, "LDA": 69.0}], "agreement": {"margin": 0.3, "all methods": {"on_each_member's_sign": {"agree": 3, "disagree": 0}, "on_each_pair's_order": {"agree": 0, "disagree": 2, "too_close_to_tell": 1}}, "r²SCAN against r²SCAN+rVV10": {"on_each_member's_sign": {"agree": 3, "disagree": 0}, "on_each_pair's_order": {"agree": 2, "disagree": 0, "too_close_to_tell": 1}, "mean_difference": 0.733, "mean_absolute_difference_as_percent_of_the_mean_size": 1.0, "mean_absolute_difference_in_changes_between_members_as_percent_of_their_mean_size": 140.0}, "PBEsol against r²SCAN+rVV10": {"on_each_member's_sign": {"agree": 3, "disagree": 0}, "on_each_pair's_order": {"agree": 2, "disagree": 0, "too_close_to_tell": 1}, "mean_difference": -0.467, "mean_absolute_difference_as_percent_of_the_mean_size": 0.7, "mean_absolute_difference_in_changes_between_members_as_percent_of_their_mean_size": 30.0}, "LDA against r²SCAN+rVV10": {"on_each_member's_sign": {"agree": 3, "disagree": 0}, "on_each_pair's_order": {"agree": 1, "disagree": 2}, "mean_difference": 0.0667, "mean_absolute_difference_as_percent_of_the_mean_size": 1.4, "mean_absolute_difference_in_changes_between_members_as_percent_of_their_mean_size": 290.0}}}]}